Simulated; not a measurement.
{"formula": "Bi4Ti3O12", "space_group": "Cc", "property": "elastic stiffness", "method": {"name": "r²SCAN, from the stresses under strains of about 1% with the atoms relaxed, at 0 K", "program": "dft", "known_error": "In our tests of r²SCAN on semiconductors and insulators without moments, the bulk modulus was typically 6% from the measured one (167 crystals), and the shear modulus 4%, mostly too high (57)."}, "notes": ["The constants are the independent ones, in Voigt's notation, with x along a and y in the plane of a and b.", "The first three moduli are a polycrystal's, as Hill's means of Reuss's and Voigt's bounds, and they give the sound speeds and the Debye temperature. The hydrostatic bulk modulus is a single crystal's, in the limit of zero pressure. The minimum conductivity is Cahill's estimate of what vibrations alone would carry in the same solid fully disordered, at high temperature, and isn't the crystal's.", "An elastically stable crystal can still have unstable vibrations.", "The values leave out spin–orbit coupling.", "The remaining notes are on the crystal's structure and ground state.", "With spin–orbit coupling a gap in r²SCAN is usually too narrow, so it needn't be nearer the real one than the gap without."], "caution": "The crystal's structure or ground state is in some doubt; see the notes after the results.", "values": {"bulk_modulus_GPa": 82.8, "shear_modulus_GPa": 48.6, "young_modulus_GPa": 122, "poisson_ratio": 0.25, "elastically_stable": true, "elastic_constants_GPa": {"C11": 117, "C12": 72.4, "C13": 50.7, "C22": 206, "C23": 16.7, "C33": 156, "C44": 36.4, "C55": 60.3, "C66": 49.3, "C15": 7.0, "C25": 6.6, "C35": 7.1, "C46": 5.9}, "density_g_per_cm3": 7.96, "hydrostatic_bulk_modulus_GPa": 81.4, "bulk_modulus_bounds_GPa": [81.4, 84.3], "shear_modulus_bounds_GPa": [45.3, 51.8], "universal_anisotropy_index": 0.76, "bulk_over_shear_modulus": 1.71, "young_moduli_along_x_y_z_GPa": [78.6, 159, 133], "linear_compressibilities_along_x_y_z_per_TPa": [4.9, 2.81, 4.58], "longitudinal_sound_speed_km_per_s": 4.3, "transverse_sound_speed_km_per_s": 2.47, "mean_sound_speed_km_per_s": 2.74, "debye_temperature_K": 349, "minimum_lattice_thermal_conductivity_W_per_m_K": 0.94}, "measured": ["Measured on Bi4Ti3O12 (orthorhombic, Aea2): density 7.85 g/cm³.", "Measured on Bi4Ti3O12 (phase not stated): density 7.8 g/cm³ (single crystal, pycnometric).", "Measured on Bi4Ti3O12 (phase not stated): density 7.85 g/cm³ (298 K, orthorhombic crystals)."], "structure": {"cell": {"a": 33.182, "b": 5.397, "c": 5.457, "beta": 90.08}, "sites": [["Bi", "4a", 0, 0.2411, 0], ["Bi", "4a", 0.0768, 0.2506, 0.4926], ["Bi", "4a", 0.2231, 0.2552, 0.474], ["Bi", "4a", 0.3564, 0.2501, 0.4682], ["Ti", "4a", 0.161, 0.2487, 0.9239], ["Ti", "4a", 0.2917, 0.2468, 0.9266], ["Ti", "4a", 0.4182, 0.2478, 0.921], ["O", "4a", 0.0394, 0.4969, 0.2196], ["O", "4a", 0.0395, 0.0021, 0.7149], ["O", "4a", 0.1088, 0.2155, 0.9177], ["O", "4a", 0.1687, 0.4665, 0.6263], ["O", "4a", 0.1787, 0.0148, 0.1738], ["O", "4a", 0.234, 0.3142, 0.879], ["O", "4a", 0.2844, 0.0405, 0.6053], ["O", "4a", 0.3014, 0.4702, 0.1718], ["O", "4a", 0.3503, 0.1766, 0.8757], ["O", "4a", 0.4014, 0.4706, 0.1771], ["O", "4a", 0.4148, 0.0499, 0.6033], ["O", "4a", 0.471, 0.301, 0.9094]], "relaxed_in": "r²SCAN", "starting_structure": "a calculated one from the Materials Project"}, "ground_state": {"method": "r²SCAN", "program": "dft", "energy_above_hull_meV_per_atom": 0, "magnetic_order": "none"}, "notes_on_the_results": {"notes": ["The remaining notes are on the crystal's structure and ground state.", "The ground state's band edges weren't searched for again with spin–orbit coupling, so its gap with that may be too wide.", "Without spin–orbit coupling, a wide gap in r²SCAN of an oxide of Bi is typically within about 10% of the measured edge of absorption."]}, "run_times": {"this_property": ["r²SCAN relaxation in a fixed cell for the elastic constants, 9 runs (38 atoms, 49 k-points): from 60 s (4 steps) to 4.5 min (10 steps) on 16 vCPUs (AMD EPYC), summing to 27 min."]}}